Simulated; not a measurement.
{"formula": "Li5CrF8", "space_group": "Cmmm", "property": "electric field gradients and quadrupole couplings", "method": {"name": "r²SCAN+U (U = 1 eV on Cr)", "program": "dft", "known_error": "In our tests on 74 crystals, none a known magnet or with a U, 83 quadrupole couplings lay typically 10% from the measured ones, but small ones can be far off, and in four salts with nearly degenerate d orbitals Fe's Mössbauer splittings were mostly 1.6 to 3 times too large."}, "notes": ["The gradients are for atoms at rest. Vzz is the tensor's principal value of largest size. A coupling is the size of eQVzz/h, for the isotope's tabulated quadrupole moment Q (Stone, IAEA, INDC(NDS)-0833, 2021). A site's number counts its element's sites in the structure's order.", "The gradients are those of the magnetic state, whose order, uneven filling of the orbitals or slight distortion can give a site a gradient or an asymmetry that the structure's symmetry forbids. Where it makes a site's atoms differ, the largest is given. An NQR line leaves out the hyperfine field of that order, which would split it.", "The remaining notes are on the crystal's structure and ground state.", "In our tests on five chlorides and bromides, the gap in r²SCAN with a U was up to 1.5 eV too narrow. We have tested no fluoride, whose gap may be several eV too narrow.", "r²SCAN+U can choose the wrong magnetic order, or give one to a crystal that really has none."], "caution": "The crystal's structure or ground state is in some doubt; see the notes after the results.", "values": {"sites": {"Li1": {"Vzz_1e21_V_per_m2": -0.094, "asymmetry": 0.08, "Vzz_axis": "along b (towards a neighbouring F)", "isotope": "7Li", "quadrupole_coupling_size_MHz": 0.091, "highest_NQR_line_MHz": 0.045}, "Li2": {"Vzz_1e21_V_per_m2": -0.037, "asymmetry": 0.32, "Vzz_axis": "at 55° to its shortest bond (to F)", "isotope": "7Li", "quadrupole_coupling_size_MHz": 0.036, "highest_NQR_line_MHz": 0.018}, "Cr": {"Vzz_1e21_V_per_m2": -1.11, "asymmetry": 0.8, "isotope": "53Cr", "quadrupole_coupling_size_MHz": 4.03, "highest_NQR_line_MHz": 2.22}, "F1": {"Vzz_1e21_V_per_m2": -2.16, "asymmetry": 0.12}, "F2": {"Vzz_1e21_V_per_m2": 5.12, "asymmetry": 0.17}, "F3": {"Vzz_1e21_V_per_m2": 6.4, "asymmetry": 0.55}}}, "structure": {"cell": {"a": 5.707, "b": 8.192, "c": 5.849}, "sites": [["Li", "2a", 0, 0, 0], ["Li", "8m", 0.25, 0.25, 0.2253], ["Cr", "2d", 0, 0, 0.5], ["F", "4i", 0, 0.2342, 0], ["F", "4j", 0, 0.2329, 0.5], ["F", "8o", 0.2258, 0, 0.2608]], "relaxed_in": "r²SCAN+U (U = 1 eV on Cr)", "starting_structure": "a calculated one from the Open Quantum Materials Database"}, "ground_state": {"method": "r²SCAN+U", "program": "dft", "energy_above_hull_meV_per_atom": 41, "magnetic_order": "ferromagnetic", "kind_of_order_is_decided_in_this_method": false}, "notes_on_the_results": {"notes": ["The remaining notes are on the crystal's structure and ground state.", "The magnetic order is undecided, since the lowest states are too close to rank with confidence.", "The gap depends on the order: in r²SCAN+U and on the same k-points, another state, with opposed spins and no net moment, has a gap that is 0.07 eV wider."]}, "run_times": {"this_property": ["r²SCAN+U single point with electric field gradients (14 atoms, 360 k-points, spin-polarised): 16 s on 16 vCPUs (Intel Xeon)."]}}